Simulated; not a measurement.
{"property": "migration barrier, by several methods", "host": "BN", "host_structure": "zinc-blende", "defect": "interstitial Sn", "charge": 2, "unpaired_electrons": 0, "definition": "The highest point of the lowest path that was found on which the guest can travel without end in at least one direction, counted from the defect's lowest form (a form is a relaxed local minimum), at a fixed charge and spin. As for diffusion in equilibrium, the path needn't pass through that form, though a guest that starts there has to get out of it first. The guest may take a host atom's site while that atom stays beside it (within 3.3 Å for the lowest form, unless the path has a lower one, and about 4.7 Å on the way, or 0.3 Å more in the larger cell). It leaves out the energy to form the defect, and any trapping at others. That path is r²SCAN's, for travel in all three dimensions. A rough first look in r²SCAN tried the charges +4, +2 and 0. This one was taken as the lowest of those over part of the gap. It needn't be the stable one at a given Fermi level.", "in_every_method": "The structures are r²SCAN's, in fixed supercells on the host's r²SCAN lattice, and the other methods' values are at those. A method shares the doubts of those that it builds on. There is no zero-point, thermal or spin–orbit term, and the two functionals have no added dispersion term. The values are for supercells with no spin polarisation, and a state with opposite moments on two parts of the defect can be lower. A charged cell has a uniform background, and no correction, which would nearly cancel in a barrier.", "check_against_measurements": "Only the two functionals were set against measurements of anything like this defect. The search can miss a lower form or path, which no later method would mend, and a measured barrier can include trapping or be along a harder direction.", "methods": [{"method": "r²SCAN", "program": "dft", "how": "Plane-wave PAW DFT, on the host's r²SCAN lattice, with the supercell fixed and all atoms free. Forms were relaxed from many starts and joined by climbing-image elastic bands, in r²SCAN at 420 eV, in 128 sites with one mean-value k-point. The search then went on from its low forms and hops in 432 sites with the Γ point. In all it took 192 relaxations and 169 bands in r²SCAN. r²SCAN's barrier is from single points on the deciding structures, at 520 eV with one mean-value k-point. Those runs were made earlier, and aren't among the times below.", "known_error": "It missed 10 loosely measured barriers of interstitials, most in nitrides, by 0.43 eV on average (at worst 1.15 too low).", "barrier_eV": 6.98}, {"method": "HSE06", "program": "dft", "how": "r²SCAN's value, plus the change from r²SCAN to HSE06 in self-consistent single points, in 128 sites at 520 eV with one mean-value k-point.", "known_error": "With its own structures it did about as well as r²SCAN on those.", "barrier_eV": 7.04}, {"method": "RPA+ on r²SCAN's orbitals", "program": "dft", "how": "r²SCAN's value, plus the change from r²SCAN to exact exchange with random-phase correlation and a local short-range correction, evaluated once on r²SCAN's orbitals. That is for the whole cell of 128 sites at 500 eV, without the cores' correlation, at the one k-point (½, ½, 0).", "known_error": "It wasn't checked on this sort of defect, and was no nearer than r²SCAN to other guests' measured barriers. Another k-point moved its change by up to 0.24 eV in a test with a small gap, and by 0.03 or less in four others.", "barrier_eV": 7.05, "each_run_with_its_scf": ["14.6 minutes on 32 vCPUs, with 22 GiB", "15.7 minutes on 32 vCPUs, with 22 GiB"]}, {"method": "RPA+ on HSE06's orbitals", "program": "dft", "how": "HSE06's value, plus the change from HSE06 to exact exchange with random-phase correlation and a local short-range correction, evaluated once on HSE06's orbitals. That is for the whole cell of 128 sites at 500 eV, without the cores' correlation, at the one k-point (½, ½, 0).", "known_error": "It wasn't checked on this sort of defect, and was no nearer than r²SCAN to other guests' measured barriers. Other k-points moved its change by up to 0.05 eV in five hops in Si and Ge.", "barrier_eV": 7.07, "each_run_with_its_scf": ["14.3 minutes on 32 vCPUs, with 28 GiB", "17.0 minutes on 32 vCPUs, with 28 GiB"]}, {"method": "CCSD(T) embedded in RPA+", "program": "dft", "how": "The value in RPA+ on HSE06's orbitals, plus the change when coupled cluster with singles, doubles and perturbative triples replaces it for 76 electrons on and around 1 Sn, 5 B and 8 N, in the same cell and at the same k-point. It keeps about 8 to 11 virtual natural orbitals for each occupied one, with an MP2 correction for more. The rest of the crystal stays in RPA+.", "known_error": "It wasn't checked on this sort of defect, and was no nearer than r²SCAN to other guests' measured barriers. A larger region or more virtual orbitals moved it by up to 0.03 eV in five simple closed-shell hops.", "barrier_eV": 7.11, "each_run_with_its_scf_and_rpa": ["80.8 minutes on 32 vCPUs, with 37 GiB", "80.2 minutes on 32 vCPUs, with 37 GiB"]}], "warnings_in_those_runs": {"correlation_precision": "With these settings, the correlated method runs partly below double precision."}, "structures": {"about": "r²SCAN's places in the smaller cell, in Å, of the atoms near the change, at the minimum and then at the saddle, where like atoms are paired by nearness. The saddle needn't lie beside the minimum, so the arrows needn't show a single hop, and an atom's periodic image may be nearer to the guest than the place that is shown. A star marks CCSD(T)'s region.", "unit_cell_ang": [[3.61, 0.0, 0.0], [0.0, 3.61, 0.0], [0.0, 0.0, 3.61]], "supercell_ang": [[0.0, 7.219, 7.219], [7.219, 0.0, 7.219], [7.219, 7.219, 0.0]], "atoms": ["Sn* 0.00 0.00 0.00 → -0.35 0.58 -1.23", "B* 1.78 0.75 1.79 → 0.53 0.18 0.57", "B* 1.88 -0.69 1.89 → 1.89 0.06 1.86", "N* 1.01 1.11 -1.14 → 1.36 0.68 -0.52", "N* 0.98 -1.30 0.99 → 0.90 -1.06 0.94", "N* 2.78 -1.15 2.78 → 2.65 -0.91 2.65", "N* 0.73 1.14 2.67 → 0.87 0.93 2.66", "N* 2.66 1.13 0.74 → 2.78 0.96 0.95", "B* 1.79 1.99 -0.15 → 1.90 1.90 0.04", "B* -0.06 1.88 -1.92 → -0.20 2.30 -2.01", "B* 1.80 0.04 -1.93 → 1.92 -0.05 -1.76", "N* -1.14 1.11 1.02 → -0.86 0.92 0.90", "N* -1.12 -1.05 -1.11 → -1.18 -1.10 -1.14", "N* -0.97 0.91 -2.77 → -1.17 0.84 -3.03", "B -1.92 -0.01 -1.91 → -2.13 -0.12 -2.03", "B 1.74 -1.91 3.62 → 1.72 -1.81 3.55", "B 3.62 -1.91 1.74 → 3.56 -1.82 1.73", "B 1.74 1.91 3.60 → 1.76 1.85 3.56", "B 3.59 1.90 1.75 → 3.60 1.86 1.78", "B -0.16 2.00 1.79 → -0.03 1.89 1.79", "N 2.63 -0.89 -0.95 → 2.74 -0.97 -0.94", "B 3.55 -0.03 3.56 → 3.51 0.01 3.51", "N 0.83 2.74 -2.79 → 0.84 2.82 -2.84", "B -0.10 -1.95 1.82 → -0.08 -1.84 1.77", "B 1.81 -1.95 -0.09 → 1.79 -1.86 -0.06", "N 2.67 0.92 -2.80 → 2.64 0.91 -2.73", "B -1.93 1.87 -0.06 → -1.93 1.92 -0.09", "N 2.65 2.77 2.65 → 2.65 2.75 2.65", "N 2.67 2.80 -1.00 → 2.66 2.74 -0.96", "N 0.83 -0.88 -2.77 → 0.80 -0.86 -2.72", "B 3.54 0.03 -0.07 → 3.61 0.00 -0.02", "N -0.97 2.73 -0.97 → -1.07 2.91 -0.98", "N 0.81 2.79 0.81 → 0.86 2.75 0.84", "N 0.82 -2.78 2.70 → 0.83 -2.70 2.64", "N -2.77 0.91 -0.97 → -2.80 0.91 -1.00", "N 2.70 -2.79 0.83 → 2.66 -2.74 0.84", "B -0.08 -1.85 -1.92 → -0.11 -1.88 -1.91", "B -0.08 0.03 3.55 → -0.06 0.01 3.56", "B -0.07 0.02 -3.68 → -0.11 0.01 -3.76", "B -1.93 0.04 1.80 → -1.86 -0.01 1.75", "B -1.92 -1.85 -0.07 → -1.93 -1.83 -0.07", "B 1.74 3.64 -1.87 → 1.74 3.65 -1.86", "B 1.74 1.81 -3.68 → 1.72 1.80 -3.66", "N 0.85 -0.89 4.42 → 0.84 -0.89 4.44", "B 3.56 1.83 -1.88 → 3.55 1.82 -1.85", "N -0.95 -0.88 2.63 → -0.96 -0.89 2.64", "N 4.42 -0.89 0.85 → 4.47 -0.91 0.85", "N 2.63 0.91 4.42 → 2.64 0.92 4.44", "N 4.42 0.91 2.63 → 4.42 0.93 2.62", "B 1.73 3.68 1.74 → 1.75 3.66 1.76", "B 1.75 -3.66 1.75 → 1.74 -3.62 1.74", "B -0.08 3.67 -0.08 → -0.06 3.69 -0.05", "N 0.84 -2.73 -0.98 → 0.83 -2.70 -0.97", "N -0.98 -2.73 0.84 → -0.98 -2.69 0.82", "N -2.77 -0.88 0.84 → -2.77 -0.88 0.83", "N 4.44 0.92 -0.97 → 4.46 0.92 -0.95", "B -1.88 1.81 -3.67 → -1.94 1.85 -3.75"]}, "run_times": ["r²SCAN single point, in the DFT code, 2 runs (129 atoms): 9 s each on 16 vCPUs (AMD EPYC).", "HSE06 single point, in the DFT code, 2 runs (129 atoms): 23 to 26 s each on 16 vCPUs (AMD EPYC, Intel Xeon).", "RPA+ single point on r²SCAN's orbitals, in the DFT code, 2 runs (129 atoms): 879 to 942 s each on 32 vCPUs (AMD EPYC).", "RPA+ single point on HSE06's orbitals, in the DFT code, 2 runs (129 atoms): 859 to 1,022 s each on 32 vCPUs (AMD EPYC).", "CCSD(T) within RPA+ single point on HSE06's orbitals, in the DFT code, 2 runs (129 atoms): 4,813 to 4,847 s each on 32 vCPUs (Intel Xeon)."]}